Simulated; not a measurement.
{"formula": "Fe3Co2", "space_group": "R-3m", "property": "magnetocrystalline anisotropy and orbital moments", "method": {"name": "r²SCAN with spin–orbit coupling, in the projected form, by second variation, summed by tetrahedra", "program": "dft", "known_error": "On 20 ferromagnetic metals in our tests, given their measured structures and orders, it had the measured easy direction for 16 and the anisotropy constant within a factor of two for 10, but another order can reverse its sign. r²SCAN has no unique form for spins that can tilt. On 60 random magnets with small cells, in the DFT code but with smearing, older PAW data and coarser k-meshes, the spin–orbit part in its multicollinear form, which we trust less, differed from the projected form's by a median of 21%, and had the other sign for 6. In the projected form, second variation came within 10% of self-consistent runs for 56 of the 58 of those that had both."}, "notes": ["The anisotropy is for 0 K, and includes the dipolar energy. We haven't tested the orbital moments against measurements.", "An element's sites are numbered as they come in the structure.", "The remaining notes are on the crystal's structure and ground state.", "r²SCAN puts the magnetic metals Cr, Fe and Co too low in energy beside many of their compounds, so one that has been made can seem unstable, most of all where that element is among its competing phases.", "r²SCAN can give a metal moments that are too large, or that the real one lacks, and can choose the wrong order."], "caution": "The crystal's structure or ground state is in some doubt; see the notes after the results.", "values": {"anisotropy_constant_MJ_per_m3": -0.093, "anisotropy_energy_meV_per_magnetic_atom": -0.0067, "easy_plane_at_right_angles_to": "c", "direction_is_clear_of_the_k_point_error": true, "field_that_turns_it_out_of_the_plane_T": 0.096, "spin_magnetisation_T": 2.44, "orbital_moments_μB": {"spins along c": {"Fe1": 0.054, "Fe2": 0.052, "Co": 0.069}, "spins along a": {"Fe1": 0.056, "Fe2": 0.053, "Co": 0.07}}}, "measured": ["Measured on Fe0.6Co0.4 (alloy): magnetic anisotropy constant 0.0045 MJ/m³ (293 K, K1; composition in %).", "Measured on Fe0.6Co0.4 (alloy): magnetic anisotropy constant 0.0045 MJ/m³ (293 K, K1).", "Measured on Co0.4Fe0.6 (alloy): saturation magnetisation 2.43 T (film, electrodeposited with boron reducer, annealed at 200 C).", "Measured on Co40Fe60 (Im-3m): saturation magnetisation 2.45 T (film, electrodeposited with 3 g/L reducer additive, unannealed, under 0.8% boron, VSM)."], "structure": {"cell": {"a": 4.015, "c": 12.312}, "sites": [["Fe", "3a", 0, 0, 0], ["Fe", "6c", 0, 0, 0.2031], ["Co", "6c", 0, 0, 0.4005]], "relaxed_in": "r²SCAN", "starting_structure": "a calculated one from the Alexandria database"}, "ground_state": {"method": "r²SCAN", "program": "dft", "energy_above_hull_meV_per_atom": 33, "magnetic_order": "ferromagnetic"}, "notes_on_the_results": {"notes": ["Spin–orbit coupling is added to the collinear state by second variation. In r²SCAN the spin moments within atomic spheres are Fe1 2.98, Fe2 2.87, Co 1.97 μB. The magnetic atoms are taken to be those of Fe1, Fe2 and Co.", "The spins lie in the plane at right angles to c. Along c they cost 0.0067 meV per magnetic atom more, so K = −0.093 MJ/m³, to within about 0.011 from the k-points and how they are summed.", "In meV per magnetic atom, the energy along a less that along c is made of −0.0062 from spin–orbit coupling in second variation with smearing, −0.0016 from removing the smearing and +0.0011 from the dipolar fields between the atoms (without a sample's shape). Half the change in each element's spin–orbit energy is Fe −0.0174, Co +0.0113. That splits what two elements cause together equally between them, and would add up to the first part if second order were exact.", "Orbital moments are means over a site's atoms, projected on orthogonalised (Löwdin) atomic orbitals, in second variation, and positive where parallel to the atom's spin.", "As a magnet it has no easy axis, and so no magnetic hardness.", "The dipolar part is summed over the spin density of the run without spin–orbit coupling. It leaves out each atom's field on itself, taking an atom to be all the points that lie nearest to it. With touching spheres as the atoms, it would be +0.0010 meV per magnetic atom, in place of +0.0011.", "In its projected form, r²SCAN sees the spin density only along the direction that is being tested, so a tilt of the spins away from that direction has no exchange field.", "The finest k-mesh has 5,400 points. The directions' energies are summed on it by tetrahedra, which have no smearing but converge more slowly with the k-mesh. The density, the spin and orbital moments and the elements' shares have a Gaussian smearing of 0.1 eV. The PAW data and the cutoff, of 561 eV, are the defaults of the DFT code.", "The remaining notes are on the crystal's structure and ground state.", "Another structure of this formula, one from Alexandria in space group I4/mmm, lies 30 meV per atom below the crystal."]}, "run_times": {"this_property": ["r²SCAN single point (5 atoms, 675 k-points, spin-polarised): 23 s on 4 vCPUs (Intel Xeon).", "NumPy and SciPy, dipolar sum over the spin density: 4 s on 4 vCPUs (Intel Xeon).", "r²SCAN single point with force-theorem magnetic anisotropy, continued from the converged state (5 atoms, 675 k-points, 5,400-point k-mesh for the non-self-consistent bands, spin-polarised): 3.5 min on 4 vCPUs (Intel Xeon).", "Together these used 16 vCPU-minutes."]}}